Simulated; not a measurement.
{"formula": "Mg2InAlF8", "space_group": "C2/m", "property": "phonon spectrum", "method": {"name": "harmonic phonons by finite displacements in r²SCAN", "program": "Our DFT code for the forces and phonopy 4.13 for the interpolation, with our own scripts for the force constants and sums", "known_error": "In our tests of r²SCAN, 11 of 136 crystals with a measured structure had an imaginary mode, and in 7 crystals whose lowest mode was at 20i to 73i cm⁻¹, VASP's lay within 9 cm⁻¹ of it."}, "notes": ["The force constants are from frozen waves at 9 distinct wavevectors, on a superlattice that is at least 12 Å across.", "The LO–TO splitting is from Born charges and ε∞ found by perturbation theory in our DFT code with r²SCAN.", "The optical frequencies at Γ are without the shift of the longitudinal modes.", "The zone's boundary is listed only where a wave doubles the cell.", "The dispersion's lines are in the reciprocal axes of the conventional cell, and run from Γ up to the wave that doubles the primitive cell. A point with * is interpolated, which is least sure for the lowest branches, and can make a real mode imaginary. At ζ = 0 the longitudinal modes have their shift for that direction.", "A negative frequency is an imaginary one.", "Wavevectors q are in the reciprocal axes of the conventional cell.", "The remaining notes are on the crystal's structure and ground state.", "The gap of a halide in r²SCAN is typically 25 to 35% too narrow, by our tests."], "caution": "Some of these results are doubtful; see the notes after them.", "structure": {"cell": {"a": 7.945, "b": 6.017, "c": 7.184, "beta": 107.89}, "sites": [["Mg", "4i", 0.4496, 0, 0.7713], ["In", "2a", 0, 0, 0], ["Al", "2c", 0, 0, 0.5], ["F", "4i", 0.2336, 0, 0.5572], ["F", "4i", 0.3432, 0, 0.9851], ["F", "8j", 0.017, 0.2181, 0.6835]], "relaxed_in": "r²SCAN", "starting_structure": "a calculated one from the Alexandria database"}, "values": {"has_imaginary_modes": true, "most_imaginary_frequency_cm-1": -60, "most_imaginary_at": "Γ", "highest_frequency_cm-1": 732, "optical_frequencies_at_gamma_cm-1": [-60, 70, 83, 83, 115, 143, 144, 148, 152, 184, 189, 228, 257, 280, 296, 300, 305, 321, 329, 336, 337, 379, 391, 449, 451, 468, 477, 484, 484, 548, 555, 628, 673], "highest_longitudinal_frequency_at_gamma_cm-1": 732, "frequencies_at_zone_boundary_cm-1": {"q = (0, 0, 1/2)": [-45, 54, 58, 71, 75, 86, 106, 112, 117, 141, 149, 163, 194, 214, 236, 245, 255, 294, 296, 316, 324, 327, 328, 350, 375, 429, 451, 456, 477, 483, 485, 494, 551, 616, 625, 706], "q = (1/2, 1/2, 0)": [-44, 50, 67, 74, 90, 96, 111, 131, 140, 155, 166, 177, 199, 209, 215, 224, 274, 281, 284, 306, 327, 330, 335, 357, 409, 422, 432, 439, 465, 472, 506, 515, 549, 560, 640, 693], "q = (1, 0, 0)": [-39, 45, 57, 74, 88, 90, 106, 120, 124, 157, 179, 188, 198, 205, 215, 244, 250, 268, 304, 314, 315, 321, 323, 349, 385, 392, 457, 460, 474, 484, 507, 535, 546, 554, 616, 688], "q = (1/2, 1/2, 1/2)": [-34, 65, 70, 75, 88, 91, 115, 125, 128, 153, 159, 200, 209, 222, 239, 251, 272, 275, 284, 305, 318, 324, 330, 341, 377, 378, 441, 450, 465, 494, 519, 524, 555, 569, 631, 692], "q = (1, 0, 1/2)": [-24, 48, 72, 73, 86, 86, 135, 136, 144, 147, 182, 187, 201, 212, 214, 225, 231, 265, 289, 311, 326, 328, 330, 345, 388, 420, 440, 461, 474, 485, 512, 515, 550, 567, 618, 692]}, "dispersion_cm-1": {"(ζ, 0, 0)": {"ζ = 0": [0, 0, 0, 17, 70, 83, 83, 115, 143, 146, 148, 152, 184, 189, 228, 257, 281, 296, 300, 305, 321, 329, 337, 379, 391, 393, 451, 464, 468, 484, 484, 489, 548, 558, 628, 729], "ζ = 1/2*": [-19, 41, 46, 70, 85, 87, 94, 112, 145, 156, 161, 172, 199, 202, 217, 240, 250, 289, 311, 313, 324, 332, 333, 350, 380, 420, 430, 463, 463, 484, 496, 515, 547, 563, 623, 708], "ζ = 1": [-39, 45, 57, 74, 88, 90, 106, 120, 124, 157, 179, 188, 198, 205, 215, 244, 250, 268, 304, 314, 315, 321, 323, 349, 385, 392, 457, 460, 474, 484, 507, 535, 546, 554, 616, 688]}, "(0, ζ, 0)": {"ζ = 0": [-60, 0, 0, 0, 70, 83, 102, 115, 143, 144, 148, 165, 184, 189, 228, 264, 280, 296, 300, 321, 329, 336, 337, 378, 379, 391, 449, 453, 468, 477, 484, 484, 555, 622, 628, 673], "ζ = 1/2*": [-49, 43, 69, 79, 79, 95, 119, 120, 133, 152, 174, 176, 188, 192, 221, 235, 287, 288, 293, 297, 311, 329, 335, 366, 377, 416, 425, 459, 474, 478, 493, 513, 550, 590, 634, 677], "ζ = 1": [-39, 45, 57, 74, 88, 90, 106, 120, 124, 157, 179, 188, 198, 205, 215, 244, 250, 268, 304, 314, 315, 321, 323, 349, 385, 392, 457, 460, 474, 484, 507, 535, 546, 554, 616, 688]}, "(0, 0, ζ)": {"ζ = 0": [-52, 0, 0, 0, 70, 83, 93, 115, 143, 148, 152, 170, 189, 205, 228, 257, 282, 296, 300, 305, 321, 329, 337, 337, 391, 417, 450, 451, 468, 484, 484, 505, 548, 616, 628, 704], "ζ = 1/4*": [-47, 34, 36, 64, 73, 82, 95, 112, 125, 151, 157, 158, 191, 210, 234, 256, 260, 295, 302, 312, 319, 329, 332, 345, 382, 424, 451, 453, 472, 482, 484, 501, 549, 616, 626, 705], "ζ = 1/2": [-45, 54, 58, 71, 75, 86, 106, 112, 117, 141, 149, 163, 194, 214, 236, 245, 255, 294, 296, 316, 324, 327, 328, 350, 375, 429, 451, 456, 477, 483, 485, 494, 551, 616, 625, 706]}}, "density_of_states": {"bin_width_cm-1": 40, "percent_of_modes": [1, 8, 10, 7, 7, 8, 5, 9, 9, 3, 5, 6, 7, 4, 2, 3, 0, 3, 0], "percent_imaginary": 2.7}, "mean_frequency_cm-1": null, "zero_point_energy_meV_per_atom": null, "vibrational_entropy_J_per_K_mol_atoms": null, "isochoric_heat_capacity_J_per_K_mol_atoms": null}, "ground_state": {"method": "r²SCAN", "program": "our DFT code", "energy_above_hull_meV_per_atom": 121, "magnetic_order": "none"}, "notes_on_the_results": {"notes": ["There are imaginary modes at 8 of the 9 wavevectors that were calculated. The lowest calculated mode is 60i cm⁻¹ at Γ. It has 65% of its kinetic energy on In and 26% on F, and moves the atoms mostly along a. In moves furthest. So the crystal would distort at 0 K, unless zero-point motion prevents it. Heat can make such a structure stable, which harmonic phonons can't show.", "The sums over the modes don't count as values, since they need every mode to be real. With every imaginary mode, which is 2.7% of all, taken as a real one of the same size, the sums over the zone give a mean frequency of 298 cm⁻¹, a zero-point energy of 55.4 meV per atom, and at 298 K an entropy of 24.4 and a heat capacity of 20.4 J/(K·mol of atoms). The lowest gap in the spectrum runs from 535 to 546 cm⁻¹."]}, "run_times": {"this_property": ["Our DFT code, r²SCAN single point, 27 runs (12 atoms, 96 k-points): 12 to 35 s each on 4 vCPUs (Intel Xeon), summing to 10 min.", "Our DFT code, r²SCAN single point, 115 runs: from 6 s (24 atoms, 48 k-points) to 43 s (48 atoms, 24 k-points) on 16 vCPUs, summing to 36 min.", "Our DFT code, r²SCAN DFPT permittivity and Born charges with their ground state (12 atoms, 75 k-points, further k-points of its own for the field's response): 8 s on 16 vCPUs (AMD EPYC).", "phonopy, phonon spectrum and thermal properties from given force constants (12 atoms): 4 s on 4 vCPUs (AMD EPYC).", "phonopy, phonon density of states from given force constants (12 atoms): 2 s on 4 vCPUs (AMD EPYC).", "phonopy, phonon dispersion from given force constants (12 atoms): 2 s on 4 vCPUs (AMD EPYC).", "Together these used 10 vCPU-hours."]}}